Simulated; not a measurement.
{"formula": "GeSb", "space_group": "C2/m", "property": "orbital make-up of the electronic states", "method": {"name": "r²SCAN+rVV10, with Löwdin's projections of the states", "program": "our DFT code", "known_error": "In our tests on 61 crystals, our DFT code and VASP agreed within 0.05 eV on a centre and 1 point on a share nine times in ten, but another choice of orbitals often changes a share by 10 to 60% of itself, and typically moves a centre by 0.1 eV, or by 0.3 for an early metal's d and 0.7 for a metal's p."}, "notes": ["Our DFT code projects the states on free atoms' orbitals, made orthogonal by Löwdin's method, and our own script averages over energy, so counts and shares are approximate.", "A shell's centre is the mean energy of the middle 80% of its filled states, over all its element's atoms, and its marks are the means around their 10% and 90% points. Its count includes its share of the bonds, so a formally empty shell has one too.", "Energies are from the valence-band top, and states are counted down to −17 eV. A shell may have gaps between its marks, so its centre is a mean and needn't be a level. Weight in a distant band can pull a mark far out, and the centre too.", "The shares of the highest filled and the lowest empty state are means over any states that are degenerate with them. Those within 0.3 eV can differ, since a flatter band nearby can outweigh that state.", "The rest of the states lies in shells that aren't named, such as most elements' outer s, or in no orbital, as between the atoms.", "These states are calculated without spin–orbit coupling, which would split Sb 5p."], "caution": "The crystal's structure or ground state is in some doubt; see the notes after the results.", "structure": {"cell": {"a": 16.386, "b": 4.131, "c": 10.156, "beta": 100.24}, "sites": [["Ge", "4i", 0.0643, 0, 0.0836], ["Ge", "4i", 0.2602, 0, 0.7117], ["Ge", "4i", 0.3724, 0, 0.5821], ["Sb", "4i", 0.0288, 0, 0.332], ["Sb", "4i", 0.3408, 0, 0.9622], ["Sb", "4i", 0.3441, 0, 0.316]], "relaxed_in": "r²SCAN+rVV10", "starting_structure": "a calculated one from the Alexandria database"}, "values": {"filled_shells": {"Ge 4s": {"electrons_per_atom": 1.4, "centre_eV": -9.28, "lower_mark_eV": -12.2, "upper_mark_eV": -5.1}, "Ge 4p": {"electrons_per_atom": 2.7, "centre_eV": -4.0, "lower_mark_eV": null, "upper_mark_eV": -1.5}, "Sb 5s": {"electrons_per_atom": 1.7, "centre_eV": -9.34, "lower_mark_eV": -12.0, "upper_mark_eV": -3.8}, "Sb 5p": {"electrons_per_atom": 3.2, "centre_eV": -3.3, "lower_mark_eV": -7.9, "upper_mark_eV": -1.3}}, "shares_within_0.3_eV_of_the_valence_band_top_percent": {"Sb 5p": 47, "Ge 4p": 34, "Sb 5s": 12, "Ge 4s": 5, "the rest": 2}, "shares_within_0.3_eV_of_the_conduction_band_bottom_percent": {"Sb 5p": 46, "Ge 4s": 28, "Ge 4p": 15, "Sb 5s": 6, "the rest": 5}, "shares_of_the_highest_filled_state_percent": {"Sb 5p": 51, "Ge 4p": 33, "Sb 5s": 12, "Ge 4s": 3, "the rest": 2}, "shares_of_the_lowest_empty_state_percent": {"Sb 5p": 47, "Ge 4s": 32, "Ge 4p": 11, "Sb 5s": 5, "the rest": 5}}, "ground_state": {"method": "r²SCAN+rVV10", "program": "our DFT code", "energy_above_hull_meV_per_atom": 53, "magnetic_order": "none"}, "notes_on_the_results": {"notes": ["Part of Ge 4p lies far down, among the s bands, which pull its lower mark down to −9.8 eV, so that isn't given as a value.", "The remaining notes are on the crystal's structure and ground state.", "Learned potentials relaxed some other structures of this formula and put them higher, and DFT didn't calculate them, so one may still be lower.", "In r²SCAN+rVV10, a gap as narrow as this crystal's is often half the real one, or less."]}, "run_times": {"this_property": ["Our DFT code, r²SCAN+rVV10 single point with density of states (12 atoms, 147 k-points, 1,176-point k-mesh for the density of states): 61 s on 16 vCPUs (AMD EPYC)."]}}